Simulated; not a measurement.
{"property": "adsorption energy", "adsorbate": "SiH3Cl", "adsorbate_name": "chlorosilane", "adsorbate_formula": "H3ClSi", "surface": "bare NiSi(010), in the setting Pnma, whose b is the shortest axis", "series": ["Adsorption of the chlorosilanes on bare NiSi(010), in the setting Pnma, whose b is the shortest axis, changing the number of Cl", "Adsorption of SiH3Cl on bare silicides and aluminides, changing the compound"], "definition": "The energy of the slab with one adsorbate, less those of the relaxed clean slab and the free adsorbate, so that a negative one means binding. It has no zero-point, thermal or spin–orbit term.", "method": "Plane-wave PAW DFT, with a dipole correction and Gaussian smearing of 0.2 eV, extrapolated to none. r²SCAN+rVV10 relaxed the slabs at a cutoff of 570 eV with a shifted 2×2 mesh, and their energies are single points with a shifted 3×3 mesh. rev-vdW-DF2, vdW-DF2 and RPBE each relaxed the lowest structure and its references again, with no search of its own (so a looser form may be lower in it) and with the slab scaled to its own lattice, at 510 eV (570 for vdW-DF2). The free adsorbate is in a box, at Γ with 0.01 eV of smearing. The DFT code's cutoffs are the middle of a smooth edge, and its single points have its search for lower electronic states. The slab's runs have no spin.", "slab": "The slab was cut from the bulk crystal, with 5 atomic layers. The lowest 2 are held at the bulk's places. Its cell has 40 Ni and 40 Si, and one adsorbate on one side, which is 0.89 per nm².", "search": "The learned potential PET-MAD with D3 and another learned potential proposed poses from 208 starts and 48 further moves. DFT took a few steps in 13 trials, and went on to relax 5. The search was for the whole molecule, and didn't look for its reactions, whose products may lie much lower. Starts were put in contact, so a barrier may lie between the gas and a structure here.", "known_errors": "This sort of face wasn't checked against measurements. On others r²SCAN+rVV10 mostly bound small adsorbates too strongly, with mean errors of 23% for atoms, radicals and CO on bare metals, 31% for other molecules there and 41% on bare conducting compounds. Against the RPA on its own structures, on Cu, Ru, Mo and TiN, r²SCAN+rVV10 bound molecules more strongly by 0.42 eV on average (44%, in 38 cases), and atoms and radicals by 0.45 eV (12%, in 17). rev-vdW-DF2 did so by 21% and 13%. In 70 random cases, two searches that were at least as thorough as this one differed by over 0.05 eV in five (by up to 1.2 eV, or about 50%), and in a sixth only one of them found a minimum with the molecule whole. So a lower structure is missed in a few per cent or more. In 25 cases, 1.3 to 2 times the area moved the energy by 0.02 eV on average (1%), and 0.19 at most. On ten metallic faces two more held layers moved CO's and O's energies by 0.06 eV on average (2%), and by 0.13 at most.", "notes": ["This five-layer slab takes a (1×2) distortion of up to 0.5 Å, which is calculated and not a measured one, and an adsorbate can change it.", "The energies here count from a higher, metastable form."], "doubts": ["Some of these results are doubtful; see the notes after them."], "adsorption_energy_eV": {"r²SCAN+rVV10": -1.23, "rev-vdW-DF2": -1.0, "vdW-DF2": null, "RPBE": -0.13}, "why_null": {"vdW-DF2": "It didn't keep this form in that functional. It is split into SiH3 (bonded to the surface's Si) and Cl (bonded to the surface's Ni). Within the adsorbate 1 Si–Cl bond opened."}, "agreement": "The 3 functionals agree on the sign. They span 1.10 eV, or 89% of r²SCAN+rVV10's value.", "lower_product_from_another_start": {"about": "So in r²SCAN+rVV10 the whole adsorbate is at best metastable. The barrier to this wasn't calculated and may be high, and other products may lie lower.", "binding": "It is split into SiH3 (bonded to the surface's Ni and Si) and Cl (bonded to the surface's Si). Within the adsorbate 1 Si–Cl bond opened.", "energy_from_the_same_zero_eV": {"r²SCAN+rVV10": -1.98, "rev-vdW-DF2": null, "vdW-DF2": -0.62, "RPBE": -0.89}, "why_null": {"rev-vdW-DF2": "In that functional the slab distorted far from the adsorbate, so its energy isn't that of binding alone."}}, "in_r²SCAN+rVV10": {"geometry": {"about": "A bond here is a distance within 0.4 Å of the sum of two covalent radii, or 0.3 Å with H.", "binding": "Its Cl is bonded to 1 Ni of the surface; its Si is bonded to 1 Si of the surface; 1 of its H is bonded to 1 Ni of the surface; 1 of its H is bonded to 1 Si of the surface.", "bonds_to_the_surface": {"adsorbate Cl (which had bonds to 1 Si) to surface Ni": {"ang": [2.31], "bond_index_ICOBI": [0.24]}, "adsorbate Si (which had bonds to 1 Cl and 3 H) to surface Si": {"ang": [2.34], "bond_index_ICOBI": [0.87]}, "adsorbate H (which had bonds to 1 Si) to surface Ni": {"ang": [1.8], "bond_index_ICOBI": [0.12]}, "adsorbate H (which had bonds to 1 Si) to surface Si": {"ang": [1.68], "bond_index_ICOBI": [0.41]}}, "height_of_its_lowest_Si_over_the_outermost_Ni_and_Si_ang": 1.83, "its_most_changed_bonds_free_and_adsorbed_ang": {"Si–Cl": [[2.053, 2.477]], "Si–H": [[1.477, 1.652], [1.477, 1.635], [1.477, 1.484]]}, "largest_move_in_the_slab_but_for_H_ang": {"Ni": 0.19}, "shortest_distance_to_its_periodic_images_ang": 7.97}, "parts_of_the_energy_eV": {"straining_the_slab": 0.32, "straining_the_adsorbate": 3.98, "joining_the_two_in_those_shapes": -5.53}, "rVV10's_term_within_the_whole_eV": -0.35, "bader_charges_e": {"net_on_the_adsorbate's_atoms": -0.9, "at_its_closest_bonds_before_and_after": {"adsorbate Cl (which had bonds to 1 Si)": [-0.79, -0.64], "adsorbate Si (which had bonds to 1 Cl and 3 H)": [2.85, 1.7], "surface Ni": [-0.53, -0.24], "adsorbate H (which had bonds to 1 Si)": [-0.69, -0.58]}}, "dipole_of_the_free_adsorbate_debye": 1.23, "work_function_clean_and_covered_eV": [4.81, 4.88], "d_band_centre_of_the_clean_site_from_the_fermi_level_eV": {"Ni": -1.97}, "vibrations": {"about": "Harmonic and unscaled. The slab is fixed but for atoms bonded to the adsorbate (unless 6.5 or more times as heavy as their partner), so some modes are partly the slab's. The zero-point change is with all of it fixed. The adsorbed list has only modes with over 12% of their kinetic energy on the adsorbate. Modes against the surface are rough, and those under 100 cm⁻¹ aren't listed.", "free_per_cm": [2257, 2256, 2244, 952, 952, 946, 660, 660, 545], "adsorbed_per_cm": [2199, 1480, 1267, 1184, 945, 835, 676, 612, 533, 440, 261, 230, 217, 187, 173, 164, 137, 120], "change_of_zero_point_energy_on_adsorption_eV": -0.04}, "other_relaxed_structures": [{"binding": "Its Si is bonded to 2 Ni of the surface; 2 of its H are each bonded to 1 Ni of the surface; its Cl is bonded to 1 Si of the surface. Within the slab 4 Ni–Si bonds opened and 4 Ni–Si bonds formed.", "closest_bonds": ["adsorbate Si (which had bonds to 1 Cl and 3 H) to surface Ni, 2.21 Å", "adsorbate Si (which had bonds to 1 Cl and 3 H) to surface Ni, 2.26 Å"], "energy_from_the_same_zero_eV": -1.16}, {"binding": "Its Si is bonded to 2 Ni of the surface; 2 of its H are each bonded to 1 Ni of the surface.", "closest_bonds": ["adsorbate Si (which had bonds to 1 Cl and 3 H) to surface Ni, 2.28 Å", "adsorbate Si (which had bonds to 1 Cl and 3 H) to surface Ni, 2.31 Å"], "energy_from_the_same_zero_eV": -1.15}], "structure": {"about": "In Å, from the slab's nearest atom, with z along the outward normal.", "cell_ang": [[10.179, 0.0, 0.0], [0.0, 11.095, 0.0], [0.0, 0.0, 24.0]], "adsorbate": ["Si -1.06 1.89 1.88", "H 0.13 0.82 1.46", "H -1.17 2.11 3.34", "H 0.10 2.98 1.52", "Cl -2.19 -0.29 2.19"], "nearest_atoms_of_the_slab": ["Si 0.00 0.00 0.00", "Ni 0.74 3.99 0.18", "Ni -1.72 -1.44 0.25", "Si -2.49 2.63 0.18", "Si 2.54 2.69 -0.01", "Ni -1.71 4.89 -0.04", "Si -0.70 3.27 -1.42", "Ni 0.96 1.64 -1.42", "Ni -1.56 1.06 -1.41", "Ni 0.89 -2.14 -0.07", "Ni -4.22 -2.21 -0.05", "Si -5.07 -0.03 0.04", "Si 0.12 6.28 0.06", "Si 1.92 -0.58 -1.40", "Si -3.13 -0.62 -1.37"]}}, "as_the_other_functionals_relaxed_it": {"rev-vdW-DF2": {"lattice_longer_by_percent": 0.9, "bond_from_its_Cl_to_Ni_ang": 2.31, "clean_slab's_largest_move_from_r²SCAN+rVV10's_scaled_one_ang": 0.5}, "RPBE": {"lattice_longer_by_percent": 1.8, "binding": "Its Cl is bonded to 1 Ni of the surface; its Si is bonded to 1 Si of the surface; 1 of its H is bonded to 1 Si of the surface.", "bond_from_its_Cl_to_Ni_ang": 2.35}}, "orbital_levels_from_the_vacuum_eV": {"about": "An empty level within 1.2 eV of the vacuum is left out.", "r²SCAN+rVV10": {"free_adsorbate": {"highest_filled": -8.0}}}, "notes_on_the_results": {"doubts": ["In rev-vdW-DF2 an atom of the slab far from the adsorbate moved by 0.3 Å, so that value may depend on the size of the cell, and compare two forms of the slab.", "It counts as whole, but has 1 Si–Cl bond stretched by over 18%, and so has gone part of the way to a reaction."]}, "runs_below": "They are those on the slab with its adsorbate, and any that ran out of memory. The references' had like inputs, and are left out with their warnings. The first steps were stopped after six on purpose, which the DFT code can call a failure.", "run_times": ["relaxations with a learned potential, and not DFT (85 atoms): 20 s on one shared H100.", "search for poses with the learned potential PET-MAD-S 1.6.0 and D3 (85 atoms): 1,301 s on 16 vCPUs (Intel Xeon).", "r²SCAN+rVV10 first steps from several poses in the DFT code, 4 runs (85 atoms): 444 to 1,300 s each on 8 vCPUs (AMD EPYC, Intel Xeon).", "r²SCAN+rVV10 relaxation, 3 runs (85 atoms): 125 to 609 s each on 8 vCPUs (AMD EPYC, Intel Xeon).", "r²SCAN+rVV10 forces at displaced structures, for vibrations, in the DFT code (85 atoms): 4,918 s on 8 vCPUs (Intel Xeon).", "r²SCAN+rVV10 single point, 4 runs (85 atoms): 335 to 593 s each on 8 vCPUs (AMD EPYC, Intel Xeon).", "rev-vdW-DF2 relaxation, 2 runs (85 atoms): 190 to 304 s each on 8 vCPUs (Intel Xeon).", "rev-vdW-DF2 single point, 2 runs (85 atoms): 138 to 169 s each on 8 vCPUs (Intel Xeon).", "vdW-DF2 relaxation, 2 runs (85 atoms): 387 to 914 s each on 8 vCPUs (AMD EPYC, Intel Xeon).", "vdW-DF2 single point, 2 runs (85 atoms): 66 to 87 s each on 8 vCPUs (AMD EPYC).", "RPBE relaxation, 2 runs (85 atoms): 133 to 214 s each on 8 vCPUs (Intel Xeon).", "RPBE single point, 2 runs (85 atoms): 76 to 136 s each on 8 vCPUs (AMD EPYC, Intel Xeon)."]}